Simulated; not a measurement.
{"formula": "Ag2Al3", "space_group": "Immm", "property": "relaxed structure and formation energy", "method": {"name": "r²SCAN", "program": "dft", "known_error": "On alloys and other crystals with few anions or none in our tests, it missed measured formation enthalpies by 0.05 eV per atom and volumes by 1.5% on average. Its competing phases and elements may have used any of our builds. Put on one zero, their energies agreed within 0.13 meV per atom in nine of ten, but about one magnetic run in fifty ended in another state."}, "notes": ["The hull is built from a list of measured and predicted phases of these elements, in the same method. Most of those were relaxed by a learned potential and then loosely by DFT, which in a few left the potential's cell as it was.", "In our tests the cohesive energies of 22 transition metals missed by 0.4 eV per atom on average, and a compound carries its elements' errors in proportion.", "The states at the Fermi level are averaged over about 0.1 eV.", "A label such as Al1 counts that element's sites, in the structure's order.", "The formation energy is relative to fcc Ag and fcc Al."], "values": {"formation_energy_eV_per_atom": -0.009, "energy_above_hull_meV_per_atom": 25, "cohesive_energy_eV_per_atom": 3.31, "band_gap_eV": 0.0, "states_at_fermi_level_per_eV_per_atom": 0.33, "unenhanced_sommerfeld_coefficient_mJ_per_K2_per_mol_of_atoms": 0.77, "density_g_per_cm3": 6.03, "volume_Å3_per_atom": 16.35, "magnetic_order": "none", "dimensions_of_bonding": 3, "is_polar": false, "nearest_neighbours_Å": {"Ag–Al": 2.7, "Al–Al": 2.77}, "neighbours": {"Ag": "6 Al (1 at 2.70, 4 at 2.80 and 1 at 2.84 Å) and 6 Ag (4 at 2.90 and 2 at 3.03 Å) [cuboctahedron]", "Al1": "2 Ag at 2.70 Å and 10 Al (8 at 2.83 and 2 at 3.03 Å) [cuboctahedron]", "Al2": "7 Al (1 at 2.77, 4 at 2.83 and 2 at 3.03 Å) and 5 Ag (4 at 2.80 and 1 at 2.84 Å) [cuboctahedron]"}, "lowest_mixture_of_other_formulas": [{"formula": "AgAl", "space_group": "Pmmn", "share_of_atoms": 0.8, "formation_energy_eV_per_atom": -0.043, "structure_is_from": "Alexandria"}, {"formula": "Al", "share_of_atoms": 0.2}], "energy_above_that_mixture_meV_per_atom": 25}, "structure": {"cell": {"a": 3.031, "b": 3.892, "c": 13.862}, "sites": [["Ag", "4i", 0, 0, 0.1951], ["Al", "2a", 0, 0, 0], ["Al", "4i", 0, 0, 0.4]], "relaxed_in": "r²SCAN", "before_relaxation": {"source": "a calculated one from the Alexandria database", "space_group": "C2/m", "cell": {"a": 14.271, "b": 3.1, "c": 3.931, "beta": 103.72}, "sites": [["Ag", "4i", 0.1944, 0, 0.1981], ["Al", "2a", 0, 0, 0], ["Al", "4i", 0.4004, 0, 0.3992]]}}, "notes_on_the_results": {"notes": ["DFT reaches this structure both by itself and after a learned potential has taken the relaxation's first steps. No distortion of lower symmetry was looked for, except any that an order of spins or orbitals brings, so the crystal may be unstable against one.", "The crystal's relaxation began in space group C2/m with 5 atoms in the primitive cell, and ended within 0.03 Å of the higher symmetry of space group Immm.", "Learned potentials relaxed some other structures of this formula and put them higher, and DFT didn't calculate them. The nearest is in space group P-3m1, and is estimated to lie about 65 meV per atom higher.", "The relaxed crystal is itself among the listed phases, one from Alexandria.", "No lower state came from starting with parallel spins."]}, "run_times": {"relaxation_and_ground_state": ["The learned potential PET-MAD, first guess at the structure, which DFT may not use (5 atoms): 13 s on 4 vCPUs (AMD EPYC).", "r²SCAN single point, 6 runs (5 atoms): from 6 s (400 k-points, light settings) to 10 s (1,200 k-points) on 4 vCPUs (AMD EPYC), summing to 49 s.", "r²SCAN relaxation, 4 runs (5 atoms): from 6 s (480 k-points, 4 steps) to 21 s (480 k-points, 22 steps) on 16 vCPUs (AMD EPYC), summing to 46 s.", "r²SCAN relaxation (5 atoms, 196 k-points, 7 steps): 13 s on 4 vCPUs (AMD EPYC).", "r²SCAN single point with band energies (5 atoms, 560 k-points, bands at 420 k-points): 16 s on 4 vCPUs (AMD EPYC).", "Together these used 18 vCPU-minutes."]}}